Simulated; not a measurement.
{"formula": "MgNi2O3(O2)", "space_group": "Cmcm", "property": "surface energy and work function", "of": {"face": "(0 2 1)", "termination": "half a plane of Ni, with half a plane of Mg at 0.09 Å, half a plane of O at 0.20 Å, half a plane of O at 0.33 Å, half a plane of O at 0.45 Å, half a plane of O at 0.58 Å, half a plane of Mg at 0.69 Å, half a plane of Ni at 0.78 Å and O at 1.94 Å beneath it as cut"}, "method": {"name": "r²SCAN on a slab", "program": "dft", "known_error": "In our r²SCAN tests on four faces of Fe and Ni, work functions were 0.25 to 1.0 eV too low, and Fe's mean surface energy matched measurement; other magnets' are untested."}, "notes": ["The slab was started in the crystal's magnetic order, and no other was tried at the face.", "The surface stress is rough: in our test on one face of a metal, it went from 0.8 to 1.9 N/m with the mesh and the thickness.", "The moments are sizes, for each element's outermost atoms, however deep those lie. Each is within a sphere whose radius is about 0.4 of its atom's shortest bond, so a change in that bond at the face changes the value by that alone.", "The cut isn't flat, but goes round some atoms.", "The cut breaks 6.9 Mg–O (2.09 to 2.13 Å) and 4.6 Ni–O (1.87 to 1.93 Å) bonds per nm², for the two new faces together.", "The slab's atoms weren't shaken in DFT, so any distortion that orders the orbitals at the face may have been missed. In our tests with a U on six faces whose ions have a choice of orbitals, shaking lowered two surface energies, by 12 and 23%.", "The slab is bare and stoichiometric. A learned potential (PET-OMat) chose its cut and starting positions, from which r²SCAN relaxed it. A reconstruction may have been missed, and no other thickness was tried.", "The remaining notes are on the crystal's structure and ground state.", "r²SCAN can give a metal moments that are too large, or that the real one lacks, and can choose the wrong order."], "caution": "Some of these results are doubtful; see the notes after them.", "values": {"surface_energy_J_per_m2": 0.61, "work_function_eV": 4.98, "tensile_surface_stress_averaged_over_directions_N_per_m": -0.1, "outer_atoms_move_out_from_slab_middle_A": {"Ni": -0.11}, "moment_within_spheres_of_topmost_atoms_μB": {"Ni": 0.99, "O": 0.14}, "their_moment_within_spheres_in_the_crystal_μB": {"Ni": 1.16, "O": 0.01}}, "structure": {"cell": {"a": 3.752, "b": 10.539, "c": 10.321}, "sites": [["Mg", "4c", 0, 0.0931, 0.25], ["Ni", "8f", 0, 0.2575, 0.598], ["O", "4c", 0, 0.6457, 0.25], ["O", "8f", 0, 0.0941, 0.6831], ["O", "8f", 0, 0.2047, 0.0779]], "relaxed_in": "r²SCAN", "starting_structure": "a calculated one from the Alexandria database", "slab": {"atoms": 96, "thickness_A": 14.1, "surface_cell": {"a": 3.75, "b": 23.18, "gamma": 90.0}}}, "ground_state": {"method": "r²SCAN", "program": "dft", "energy_above_hull_meV_per_atom": 232, "magnetic_order": "antiferromagnetic", "kind_of_order_is_decided_in_this_method": false}, "notes_on_the_results": {"notes": ["In r²SCAN+U (U = 2.4 eV on Ni) the crystal is a metal. Here it's relaxed and cut without the U, which our slabs keep only for closed shells, or for magnets with a clear gap. The slab's d or f electrons may still have settled in other orbitals than the crystal's, which isn't checked directly.", "The remaining notes are on the crystal's structure and ground state.", "Another structure of this formula, one from the Materials Project in space group P2_1/m, lies 48 meV per atom below the crystal.", "The magnetic order is undecided, since the lowest states are too close to rank with confidence.", "The crystal's O₂ or O₃ groups have unpaired electrons, which r²SCAN spreads into a band. The superoxides of K, Rb and Cs are really insulators (Kováčik et al., 2012, arXiv:1206.1423), and this crystal may well be one too."]}, "run_times": {"this_property": ["The learned potential PET-OMat, first guess at the structure, which DFT may not use (32 atoms): 12 s on 4 vCPUs (Intel Xeon).", "The learned potential PET-OMat, screening and relaxations of candidate slabs, 4 runs: from 1.9 min (at most 96 atoms, 1 face) to 6.1 min (at most 147 atoms, 5 faces) on 16 vCPUs (AMD EPYC), summing to 16 min.", "r²SCAN relaxation in a fixed cell, 4 runs (spin-polarised, cell with vacuum): from 43 s (32 atoms, 40 k-points, 5 steps) to 15 min (96 atoms, 20 k-points, 11 steps) on 16 vCPUs (AMD EPYC), summing to 18 min.", "r²SCAN single point, 7 runs (spin-polarised): from 44 s (32 atoms, 630 k-points) to 7.0 min (96 atoms, 45 k-points, cell with vacuum) on 16 vCPUs, summing to 14 min.", "Together these used 13 vCPU-hours.", "These runs were for 4 cuts of its faces together."]}}